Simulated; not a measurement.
{"formula": "La5CuTi2O7S5", "space_group": "Pnma", "property": "relaxed structure and formation energy", "method": {"name": "r²SCAN", "program": "dft", "known_error": "On oxides and halides in our tests, it missed measured formation enthalpies by 0.07 eV per atom and volumes by 1% on average. Its competing phases and elements may have used any of our builds. Put on one zero, their energies agreed within 0.13 meV per atom in nine of ten, but about one magnetic run in fifty ended in another state."}, "notes": ["A learned potential took the relaxation's first steps, and DFT finished it. No distortion of lower symmetry was looked for, except any that an order of spins or orbitals brings, so the crystal may be unstable against one.", "The hull is built from a list of measured and predicted phases of these elements, in the same method. Most of those were relaxed by a learned potential and then loosely by DFT, which in a few left the potential's cell as it was.", "In our tests the cohesive energies of 22 transition metals missed by 0.4 eV per atom on average, and a compound carries its elements' errors in proportion.", "A label such as La1 counts that element's sites, in the structure's order.", "Our list of phases has no other structure of this formula, so none was compared.", "r²SCAN puts Cu's and Ag's filled d levels too high, so such a compound's gap is typically 0.8 to 1.5 eV too narrow, and can close."], "structure": {"cell": {"a": 19.443, "b": 3.956, "c": 18.247}, "sites": [["La", "4c", 0.0124, 0.25, 0.1222], ["La", "4c", 0.1063, 0.25, 0.4999], ["La", "4c", 0.1953, 0.25, 0.2109], ["La", "4c", 0.318, 0.25, 0.4692], ["La", "4c", 0.4595, 0.25, 0.8029], ["Cu", "4c", 0.3578, 0.25, 0.1452], ["Ti", "4c", 0.1226, 0.25, 0.8267], ["Ti", "4c", 0.3032, 0.25, 0.8852], ["O", "4c", 0.0292, 0.25, 0.8067], ["O", "4c", 0.0737, 0.25, 0.2452], ["O", "4c", 0.2001, 0.25, 0.4021], ["O", "4c", 0.2051, 0.25, 0.8909], ["O", "4c", 0.325, 0.25, 0.7898], ["O", "4c", 0.3798, 0.25, 0.3422], ["O", "4c", 0.3938, 0.25, 0.9224], ["S", "4c", 0.0684, 0.25, 0.9671], ["S", "4c", 0.1722, 0.25, 0.7081], ["S", "4c", 0.2806, 0.25, 0.0457], ["S", "4c", 0.3699, 0.25, 0.6188], ["S", "4c", 0.4684, 0.25, 0.0944]], "relaxed_in": "r²SCAN", "before_relaxation": {"source": "a measured one from the Crystallography Open Database", "space_group": "Pnma", "cell": {"a": 19.423, "b": 3.979, "c": 18.119}, "sites": [["La", "4c", 0.014, 0.25, 0.1227], ["La", "4c", 0.1062, 0.25, 0.5013], ["La", "4c", 0.1967, 0.25, 0.212], ["La", "4c", 0.3182, 0.25, 0.4702], ["La", "4c", 0.4583, 0.25, 0.8038], ["Cu", "4c", 0.3601, 0.25, 0.148], ["Ti", "4c", 0.1219, 0.25, 0.8275], ["Ti", "4c", 0.3028, 0.25, 0.8867], ["O", "4c", 0.0289, 0.25, 0.8055], ["O", "4c", 0.0748, 0.25, 0.2454], ["O", "4c", 0.2002, 0.25, 0.4029], ["O", "4c", 0.2044, 0.25, 0.891], ["O", "4c", 0.3239, 0.25, 0.7907], ["O", "4c", 0.3801, 0.25, 0.3431], ["O", "4c", 0.3936, 0.25, 0.9237], ["S", "4c", 0.0679, 0.25, 0.9663], ["S", "4c", 0.1745, 0.25, 0.7088], ["S", "4c", 0.2795, 0.25, 0.045], ["S", "4c", 0.3699, 0.25, 0.6197], ["S", "4c", 0.4701, 0.25, 0.0933]]}}, "values": {"formation_energy_eV_per_atom": -2.995, "energy_above_hull_meV_per_atom": 0, "cohesive_energy_eV_per_atom": 6.37, "band_gap_eV": 1.5, "gap_is_direct": true, "least_direct_gap_eV": 1.5, "density_g_per_cm3": 5.33, "volume_Å3_per_atom": 17.54, "magnetic_order": "none", "dimensions_of_bonding": 3, "is_polar": false, "nearest_neighbours_Å": {"Ti–O": 1.79, "La–O": 2.33, "Cu–S": 2.34, "Ti–S": 2.37, "La–S": 2.89}, "neighbours": {"La1 and La4": "4 O at 2.48 to 2.66 Å and 5 S at 2.91 to 3.09 Å", "La2": "3 O (2 at 2.43 and 1 at 2.55 Å), 5 S (2 at 3.00, 2 at 3.07 and 1 at 3.19 Å), 2 Ti at 3.37 Å and 2 Cu at 3.38 Å [1 more S at 4.01 Å]", "La3": "3 O (1 at 2.45 and 2 at 2.48 Å), 5 S (2 at 2.89, 2 at 3.25 and 1 at 3.44 Å) and 1 Cu at 3.38 Å [1 more O at 3.49 Å]", "La5": "5 O at 2.33 to 2.63 Å and 2 S at 3.06 Å [1 more S at 3.79 Å]", "Cu": "4 S (1 at 2.34 and 3 at 2.36 Å) and 3 La at 3.38 Å [CuS₄ tetrahedron, angles 103 to 115°]", "Ti1": "4 O (1 at 1.85, 1 at 1.99 and 2 at 2.00 Å) and 2 S at 2.37 and 2.77 Å [TiO₄S₂ octahedron, uneven bonds, angles 76 to 103°]", "Ti2": "5 O at 1.79 to 2.00 Å and 1 S at 2.96 Å [TiO₅S octahedron, uneven bonds, angles 77 to 107°]", "O1, O5 and O7": "1 Ti at 1.79 to 1.89 Å and 3 La at 2.42 to 2.63 Å", "O2": "4 La (2 at 2.33, 1 at 2.45 and 1 at 2.54 Å)", "O3, O4 and O6": "2 Ti at 1.91 to 2.00 Å (141 to 163° apart) and 2 La at 2.48 to 2.66 Å", "S1": "1 Ti at 2.77 Å and 5 La (2 at 2.97, 2 at 3.01 and 1 at 3.03 Å)", "S2": "2 Cu at 2.36 Å, 1 Ti at 2.37 Å and 2 La at 3.25 Å", "S3": "1 Cu at 2.36 Å, 1 Ti at 2.96 Å and 5 La (2 at 3.07, 2 at 3.09 and 1 at 3.44 Å)", "S4": "5 La (2 at 2.89, 1 at 2.91 and 2 at 3.02 Å)", "S5": "1 Cu at 2.34 Å and 5 La (2 at 3.00, 2 at 3.06 and 1 at 3.19 Å)"}, "shortest_distances_of_other_pairs_Å": {"Ti–Ti": 3.67, "Cu–Ti": 3.88, "La–La": 3.88, "Cu–Cu": 3.96}, "lowest_mixture_of_other_formulas": [{"formula": "La2Ti2O7", "space_group": "P2_1", "share_of_atoms": 0.486, "formation_energy_eV_per_atom": -3.639, "structure_is_from": "the Materials Project"}, {"formula": "La10OS14", "space_group": "I4_1/acd", "share_of_atoms": 0.24, "formation_energy_eV_per_atom": -2.622, "structure_is_from": "the Materials Project"}, {"formula": "LaCuS2", "space_group": "Pnma", "share_of_atoms": 0.2, "formation_energy_eV_per_atom": -1.706, "structure_is_from": "our own calculations"}, {"formula": "La4Ti3O8S4", "space_group": "C2", "share_of_atoms": 0.073, "formation_energy_eV_per_atom": -3.171, "structure_is_from": "the Materials Project"}], "energy_above_that_mixture_meV_per_atom": -21}, "measured": ["Measured at an unlisted temperature: a = 19.423 Å, b = 3.979 Å and c = 18.119 Å (Meignen et al., Journal of Solid State Chemistry 177, 2810, 2004; COD 1532867). The relaxed volume is 0.2% larger. In the measured cell, the relaxed fractional coordinates put every atom within 0.07 Å of its measured place.", "Measured: band gap 1.9 eV.", "Measured: volume 17.51 Å³/atom (diffraction)."], "notes_on_the_results": {"notes": ["Through its 3 to 5 O and 2 to 5 S, each La shares faces with 0 to 4 La, 0 to 1 Cu and 0 to 4 Ti, edges with 4 to 9 La, 0 to 2 Cu and 0 to 1 Ti, and corners with 2 to 6 La, 0 to 2 Cu and 0 to 5 Ti. Through its 4 S, Cu shares a face with 1 La, edges with 2 La, and corners with 7 La, 2 Cu (Cu–S–Cu 114°) and 3 Ti. Through its 4 O and 2 S, Ti1 shares faces with 4 La, and corners with 4 La, 2 Cu and 3 Ti (Ti–O–Ti 141 to 163°). Through its 5 O and 1 S, Ti2 shares faces with 4 La, an edge with 1 La, and corners with 3 La, 1 Cu and 3 Ti (Ti–O–Ti 141 to 162°).", "The formation energy is relative to double hcp La, fcc Cu, ω-Ti (lower in r²SCAN than its usual form), O₂ molecules and orthorhombic S₈.", "The relaxed crystal is itself among the listed phases, one from the Materials Project, and the Materials Project or the COD lists a sample in its space group.", "No moments survive from a start with parallel spins.", "The band gap is direct, at Γ."]}, "run_times": {"relaxation_and_ground_state": ["The learned potential PET-MAD, first guess at the structure, which DFT may not use (80 atoms): 14 s on 4 vCPUs (AMD EPYC).", "r²SCAN single point, 2 runs (80 atoms): 43 s (8 k-points, spin-polarised) and 49 s (32 k-points) on 16 vCPUs (AMD EPYC).", "r²SCAN relaxation (80 atoms, 8 k-points, 8 steps): 53 s on 16 vCPUs (AMD EPYC).", "r²SCAN single point with band energies, 2 runs (80 atoms, 8 k-points): 23 s (bands at 4 k-points) and 54 s (bands at 19 k-points) on 16 vCPUs (AMD EPYC).", "Together these used 60 vCPU-minutes."]}}